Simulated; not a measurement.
{"series": "He through openings in graphene", "what_changes": "the opening", "about": "These values are gathered from the members' own records, and the series may have further members that aren't given here. A pair of members is compared in the methods that have both. The methods disagree on it if two put it in opposite orders, each by more than any stated margin, and it's otherwise too close to tell if one is within that margin. Signs are counted likewise. A percentage is null where the mean size is within the margin. Agreement between methods doesn't show that they're right.", "quantities": [{"quantity": "the highest saddle on the lowest way through that was found, over the free gas and the empty sheet (negative where it's no barrier to a molecule that comes from the gas), in eV", "methods_and_checks": ["Plane-wave PAW DFT in VASP 6.6.1, on a neutral, free-standing sheet. r²SCAN+rVV10 (in TaS₂ and NbS₂, rev-vdW-DF2) relaxed the minima and paths, which the learned potential PET-MAD-S 1.6 proposed, and the other functionals are single points at its structures. Energies are static, with no zero-point terms. This kind missed four of its five marks against measurements, in r²SCAN+rVV10, one of them only for want of two rates. The barriers out of bilayer silica's cage for Ar, Kr and Xe are 1% under, 11% over and 22% over those that we infer from release temperatures on Ru (Zhong et al., Adv. Funct. Mater. 29, 1806583), so their rise from Ar to Xe is 57% too steep. Ten wells on graphene are 19% deeper in all than values scaled from graphite's, and neon's twice as deep. Three wells' heights are within 4%. Of twelve measured limits on rates through perfect sheets, ten are met, and for two we have no rate. We found no measured barrier for a known vacancy, boundary or hole, so those are unchecked. The search can miss a lower path or minimum. Eight random cases were searched again, harder and from another seed: seven gave the same within 2 meV, and one a top 16% higher. In cells 1.8 times as large, three cases on graphene and h-BN had tops and wells within 7%. The other functionals are at the main one's lattice constant, so part of their spread is strain. In graphene and h-BN, RPBE gains about 0.8 eV for each Å by which the sheet's bonds lengthen in all, which can be most of a low barrier, and rev-vdW-DF2 a third of that. On the chalcogenides that turns the relaxations' noise into up to 0.01 eV, or all of helium's well. "], "members": [{"member": "a 21.8° tilt boundary of pentagons and heptagons", "r²SCAN+rVV10": 5.49, "HSE06+D3(BJ)": 5.48, "rev-vdW-DF2": 5.45, "RPBE+D3(0)": 5.73}, {"member": "a Stone–Wales defect", "r²SCAN+rVV10": 5.45, "HSE06+D3(BJ)": 5.47, "rev-vdW-DF2": 5.34, "RPBE+D3(0)": 5.5}, {"member": "no defect", "r²SCAN+rVV10": 10.39, "HSE06+D3(BJ)": 10.33, "rev-vdW-DF2": 10.26, "RPBE+D3(0)": 10.64}, {"member": "a single C vacancy", "note": "In r²SCAN+rVV10 the cell's moment at the top isn't that of the empty sheet and the free gas, so the top and any rate assume that the spin changes freely on the way.", "r²SCAN+rVV10": 3.56, "HSE06+D3(BJ)": 3.43, "rev-vdW-DF2": 3.36, "RPBE+D3(0)": 3.57}, {"member": "a divacancy", "r²SCAN+rVV10": 3.0, "HSE06+D3(BJ)": 2.96, "rev-vdW-DF2": 3.06, "RPBE+D3(0)": 3.24}, {"member": "a divacancy rebuilt as three pentagons and three heptagons", "r²SCAN+rVV10": 4.76, "HSE06+D3(BJ)": 4.71, "rev-vdW-DF2": 4.79, "RPBE+D3(0)": 5.09}, {"member": "a divacancy whose 4 rim atoms are replaced by N", "r²SCAN+rVV10": 1.68, "HSE06+D3(BJ)": 1.7, "rev-vdW-DF2": 1.66, "RPBE+D3(0)": 1.68}, {"member": "a divacancy whose 4 rim atoms are replaced by O", "r²SCAN+rVV10": 1.29, "HSE06+D3(BJ)": 1.25, "rev-vdW-DF2": 1.39, "RPBE+D3(0)": 1.53}, {"member": "a divacancy whose 4 rim atoms each carry one H", "r²SCAN+rVV10": 1.95, "HSE06+D3(BJ)": 1.98, "rev-vdW-DF2": 1.88, "RPBE+D3(0)": 1.8}, {"member": "a trivacancy", "note": "In r²SCAN+rVV10 the cell's moment at the top isn't that of the empty sheet and the free gas, so the top and any rate assume that the spin changes freely on the way.", "r²SCAN+rVV10": 1.36, "HSE06+D3(BJ)": 1.34, "rev-vdW-DF2": 1.48, "RPBE+D3(0)": 1.64}, {"member": "a four-atom hole (one C and its three neighbours)", "r²SCAN+rVV10": 0.59, "HSE06+D3(BJ)": 0.63, "rev-vdW-DF2": 0.68, "RPBE+D3(0)": 0.75}, {"member": "a six-atom hole (one ring)", "r²SCAN+rVV10": 0.11, "HSE06+D3(BJ)": 0.07, "rev-vdW-DF2": 0.137, "RPBE+D3(0)": 0.115}, {"member": "a six-atom hole (one ring) whose 6 rim atoms are replaced by N", "r²SCAN+rVV10": 0.063, "HSE06+D3(BJ)": 0.051, "rev-vdW-DF2": 0.08, "RPBE+D3(0)": 0.08}, {"member": "a six-atom hole (one ring) whose 6 rim atoms are replaced by O", "r²SCAN+rVV10": 0.007, "HSE06+D3(BJ)": 0.001, "rev-vdW-DF2": 0.008, "RPBE+D3(0)": 0.005}, {"member": "a six-atom hole (one ring) whose 6 rim atoms each carry one H", "r²SCAN+rVV10": 0.41, "HSE06+D3(BJ)": 0.42, "rev-vdW-DF2": 0.46, "RPBE+D3(0)": 0.38}, {"member": "a ten-atom hole (two fused rings) whose 8 rim atoms each carry one H", "r²SCAN+rVV10": 0.084, "HSE06+D3(BJ)": 0.058, "rev-vdW-DF2": 0.094, "RPBE+D3(0)": 0.06}, {"member": "a 16-atom hole (four rings, fused as in pyrene) whose 10 rim atoms are replaced by O", "note": "In r²SCAN+rVV10 the path's images show no hump of over 0.02 eV, so no saddle was climbed."}, {"member": "a 16-atom hole (four rings, fused as in pyrene) whose 10 rim atoms each carry one F", "note": "In r²SCAN+rVV10 the path's images show no hump of over 0.02 eV, so no saddle was climbed."}], "agreement": {"margin": 0.05, "all methods": {"on_each_member's_sign": {"agree": 15, "disagree": 0, "too_close_to_tell": 1}, "on_each_pair's_order": {"agree": 114, "disagree": 0, "too_close_to_tell": 6}}, "HSE06+D3(BJ) against r²SCAN+rVV10": {"on_each_member's_sign": {"agree": 15, "disagree": 0, "too_close_to_tell": 1}, "on_each_pair's_order": {"agree": 115, "disagree": 0, "too_close_to_tell": 5}, "mean_difference": -0.0196, "mean_absolute_difference_as_percent_of_the_mean_size": 1.4, "mean_absolute_difference_in_changes_between_members_as_percent_of_their_mean_size": 1.5}, "rev-vdW-DF2 against r²SCAN+rVV10": {"on_each_member's_sign": {"agree": 15, "disagree": 0, "too_close_to_tell": 1}, "on_each_pair's_order": {"agree": 116, "disagree": 0, "too_close_to_tell": 4}, "mean_difference": -0.00406, "mean_absolute_difference_as_percent_of_the_mean_size": 2.7, "mean_absolute_difference_in_changes_between_members_as_percent_of_their_mean_size": 3.3}, "RPBE+D3(0) against r²SCAN+rVV10": {"on_each_member's_sign": {"agree": 15, "disagree": 0, "too_close_to_tell": 1}, "on_each_pair's_order": {"agree": 115, "disagree": 0, "too_close_to_tell": 5}, "mean_difference": 0.101, "mean_absolute_difference_as_percent_of_the_mean_size": 5.0, "mean_absolute_difference_in_changes_between_members_as_percent_of_their_mean_size": 5.4}}}, {"quantity": "the lowest unbonded minimum that was found at the opening before any hump of the way through, from above, over the free gas and the empty sheet (negative where it binds), in eV", "methods_and_checks": ["Plane-wave PAW DFT in VASP 6.6.1, on a neutral, free-standing sheet. r²SCAN+rVV10 (in TaS₂ and NbS₂, rev-vdW-DF2) relaxed the minima and paths, which the learned potential PET-MAD-S 1.6 proposed, and the other functionals are single points at its structures. Energies are static, with no zero-point terms. This kind missed four of its five marks against measurements, in r²SCAN+rVV10, one of them only for want of two rates. The barriers out of bilayer silica's cage for Ar, Kr and Xe are 1% under, 11% over and 22% over those that we infer from release temperatures on Ru (Zhong et al., Adv. Funct. Mater. 29, 1806583), so their rise from Ar to Xe is 57% too steep. Ten wells on graphene are 19% deeper in all than values scaled from graphite's, and neon's twice as deep. Three wells' heights are within 4%. Of twelve measured limits on rates through perfect sheets, ten are met, and for two we have no rate. We found no measured barrier for a known vacancy, boundary or hole, so those are unchecked. The search can miss a lower path or minimum. Eight random cases were searched again, harder and from another seed: seven gave the same within 2 meV, and one a top 16% higher. In cells 1.8 times as large, three cases on graphene and h-BN had tops and wells within 7%. The other functionals are at the main one's lattice constant, so part of their spread is strain. In graphene and h-BN, RPBE gains about 0.8 eV for each Å by which the sheet's bonds lengthen in all, which can be most of a low barrier, and rev-vdW-DF2 a third of that. On the chalcogenides that turns the relaxations' noise into up to 0.01 eV, or all of helium's well. "], "members": [{"member": "a 21.8° tilt boundary of pentagons and heptagons", "r²SCAN+rVV10": -0.016, "HSE06+D3(BJ)": -0.018, "RPBE+D3(0)": -0.026}, {"member": "a Stone–Wales defect", "r²SCAN+rVV10": -0.017, "HSE06+D3(BJ)": -0.021, "RPBE+D3(0)": -0.028}, {"member": "no defect", "r²SCAN+rVV10": -0.018, "HSE06+D3(BJ)": -0.022, "rev-vdW-DF2": -0.024, "RPBE+D3(0)": -0.028}, {"member": "a single C vacancy", "r²SCAN+rVV10": -0.013, "HSE06+D3(BJ)": -0.019, "rev-vdW-DF2": -0.018}, {"member": "a divacancy", "r²SCAN+rVV10": -0.016, "HSE06+D3(BJ)": -0.021, "rev-vdW-DF2": -0.022, "RPBE+D3(0)": -0.027}, {"member": "a divacancy rebuilt as three pentagons and three heptagons", "r²SCAN+rVV10": -0.016, "HSE06+D3(BJ)": -0.02, "rev-vdW-DF2": -0.022, "RPBE+D3(0)": -0.026}, {"member": "a divacancy whose 4 rim atoms are replaced by N", "r²SCAN+rVV10": -0.019, "HSE06+D3(BJ)": -0.019, "rev-vdW-DF2": -0.03, "RPBE+D3(0)": -0.04}, {"member": "a divacancy whose 4 rim atoms are replaced by O", "r²SCAN+rVV10": -0.02, "rev-vdW-DF2": -0.028, "RPBE+D3(0)": -0.033}, {"member": "a divacancy whose 4 rim atoms each carry one H", "r²SCAN+rVV10": -0.019, "rev-vdW-DF2": -0.026, "RPBE+D3(0)": -0.031}, {"member": "a trivacancy", "r²SCAN+rVV10": -0.016, "HSE06+D3(BJ)": -0.022, "rev-vdW-DF2": -0.021, "RPBE+D3(0)": -0.027}, {"member": "a four-atom hole (one C and its three neighbours)", "r²SCAN+rVV10": -0.014, "HSE06+D3(BJ)": -0.016, "rev-vdW-DF2": -0.02, "RPBE+D3(0)": -0.024}, {"member": "a six-atom hole (one ring)", "r²SCAN+rVV10": -0.01, "HSE06+D3(BJ)": -0.02, "rev-vdW-DF2": -0.018, "RPBE+D3(0)": -0.028}, {"member": "a six-atom hole (one ring) whose 6 rim atoms are replaced by N", "r²SCAN+rVV10": -0.02, "HSE06+D3(BJ)": -0.03, "rev-vdW-DF2": -0.025, "RPBE+D3(0)": -0.032}, {"member": "a six-atom hole (one ring) whose 6 rim atoms are replaced by O", "r²SCAN+rVV10": -0.017, "HSE06+D3(BJ)": -0.025, "rev-vdW-DF2": -0.026, "RPBE+D3(0)": -0.036}, {"member": "a six-atom hole (one ring) whose 6 rim atoms each carry one H", "r²SCAN+rVV10": -0.022, "HSE06+D3(BJ)": -0.025, "rev-vdW-DF2": -0.024, "RPBE+D3(0)": -0.036}, {"member": "a ten-atom hole (two fused rings) whose 8 rim atoms each carry one H", "r²SCAN+rVV10": -0.013, "RPBE+D3(0)": -0.036}, {"member": "a 16-atom hole (four rings, fused as in pyrene) whose 10 rim atoms are replaced by O"}, {"member": "a 16-atom hole (four rings, fused as in pyrene) whose 10 rim atoms each carry one F", "r²SCAN+rVV10": -0.021, "HSE06+D3(BJ)": -0.029, "rev-vdW-DF2": -0.03, "RPBE+D3(0)": -0.042}]}]}